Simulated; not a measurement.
{"formula": "CuInS2", "space_group": "I-42d", "property": "point defect", "of": {"defect": "Sn on In's site"}, "method": {"name": "HSE06 supercell at one k-point, with the atoms held where r²SCAN left them after a search in PBEsol, and corrected for its size", "program": "VASP 6.6.1, with our DFT code for the band gap and the permittivities, and pydefect 0.10.1 for the correction", "known_error": "Twenty donors' levels were 0.13 eV from measured ones on average, but the eight deeper than 0.1 eV were 0.3 off and the worst 1.2."}, "notes": ["Charges from +1 to −1 were calculated, in a supercell of 48 atoms whose images lie 10.4 Å apart. There, at one mean-value k-point, away from Γ, VASP relaxed eight defect structures with PBEsol, and then, with r²SCAN, the best at each charge that the defect held. A relaxation stops, often at its first step in the second functional, once it is predicted to gain under 4 meV more in the first or 8 meV in the second, and that gain is counted. One that runs out of steps may have up to 50 meV left. The size correction (after Kumagai and Oba) uses a static permittivity of 11.0 to 11.5 by axis, from our DFT code's perturbation theory with r²SCAN. That functional gives this crystal a direct gap of only 0.36 eV, so the permittivity is a rough one, from a coarse k-mesh that avoids the points of high symmetry.", "Only the nearest neighbours are listed, so longer bonds may be left out.", "The remaining notes are on the crystal's structure and ground state.", "r²SCAN puts Cu's and Ag's filled d levels too high, so such a compound's gap is typically 0.6 to 1.1 eV too narrow, and can close."], "caution": "Some of these results are doubtful; see the notes after them.", "structure": {"cell": {"a": 5.522, "c": 11.131}, "sites": [["Cu", "4a", 0, 0, 0], ["In", "4b", 0, 0, 0.5], ["S", "8d", 0.2217, 0.25, 0.125]], "relaxed_in": "r²SCAN", "starting_structure": "a measured one from the Crystallography Open Database"}, "values": {"host_band_gap_eV": 1.19, "stable_charges": [1, 0], "further_charges_may_be_stable": true, "transition_levels": [{"charges": "+1/0", "above_valence_band_eV": null, "below_conduction_band_eV": null}]}, "ground_state": {"method": "r²SCAN", "program": "our DFT code", "energy_above_hull_meV_per_atom": 0, "magnetic_order": "none"}, "notes_on_the_results": {"notes": ["VASP then ran HSE06 on three of the defect's structures and on the perfect cell, with the atoms held. Those are the states that were stable in r²SCAN or might become so, and the hybrid hasn't tested any other charge. The valence-band top is the perfect cell's highest level, moved by r²SCAN's step from its k-point to the true top, and the gap of 1.2 eV is HSE06's by our DFT code.", "As the Fermi level rises through the gap, the defect's charge goes from +1 to 0. (+1/0) isn't settled: at a charge of 0, the search for a trapped electron found only one that has at most a quarter of its orbital on any one atom, and whose depth this method can't give. It isn't known whether the defect can turn negative.", "Counting from the valence-band top, the study from r²SCAN's energies, in the same gap, has (+1/0) at 1.14 eV.", "At a charge of +1, it has 4 S at 2.47 Å, where In had 4 S at 2.49 Å.", "These further numbers aren't settled. By HSE06's own states, at +1, 0 and −1, (+1/0) lies 0.04 eV inside the conduction band."]}, "run_times": {"this_property": ["Our DFT code, r²SCAN single point (8 atoms, 75 k-points): 6 s on 4 vCPUs (AMD EPYC).", "Our DFT code, HSE06 single point (8 atoms, 5×5×5 k-mesh): 32 s on 16 vCPUs (AMD EPYC).", "Our DFT code, r²SCAN single point with band energies (8 atoms, 147 k-points, bands at 4 k-points): 9 s on 4 vCPUs (AMD EPYC).", "Our DFT code, r²SCAN DFPT permittivity and Born charges with their ground state (8 atoms, 75 k-points): 8.7 min on 4 vCPUs (AMD EPYC).", "Our DFT code, r²SCAN DFPT Γ-point phonons with their ground state (8 atoms, 75 k-points): 4.8 min on 16 vCPUs (AMD EPYC).", "pydefect, finite-size charge corrections, 13 runs: 2 to 4 s each on 4 vCPUs, summing to 29 s.", "Its runs, timed or not, include those on the perfect crystal, and the semilocal search for the defect's structures."]}}